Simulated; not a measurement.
{"film": "amorphous In–Ga–Zn oxide (In:Ga:Zn = 1:1:2)", "defect": "an oxygen vacancy", "series": "Oxygen vacancies in amorphous In–Ga–Zn oxide (In:Ga:Zn = 1:1:2), from site to site", "method": "Plane-wave PAW DFT in our DFT code, at the one k-point (¼, ¼, ¼) and at the film's own fixed lattice. r²SCAN found the structures, with the middle of a smooth cutoff at 330 eV in the searches and then at 540 eV. HSE06, DD-PBE0 and HISS are single points at those structures, at 510 eV. DD-PBE0 has 1/ε∞ = 0.28 of exact exchange, by the film's calculated ε∞, and HISS is a double range-separated hybrid. An even number of electrons was relaxed without spin, and then tested for a lower magnetic state in r²SCAN, but in the hybrids only at saddles with a narrow gap. \"HSE06, relaxed\" is no single point, but has each structure converged again in HSE06. At each charge DFT relaxed starting structures about the site, and for a full shell that stayed there a learned potential proposed more. The lowest form at the site was taken, which needn't be the lowest in the cell. Where hops were searched, it then settled, step by step, into any lower minimum that it reaches with its electrons kept, either over less than 0.2 eV or, if that minimum is no hop away, by a way no higher than its lowest hop. Values are for the settled form unless they say otherwise. A vacancy lies at that O site of the perfect film which is left over when all O are matched to those by the least movement, so it can move while trapped electrons stay on some of the same metals. An ionised one often settles at another site, and its main level then includes that move. Annealing, which wasn't done, would let an ionised one find lower sites and the glass close up further about it, and so raise its levels. A formation energy has the Fermi level at the conduction edge, counts O from ½O₂ and H from ½H₂ at rest, and has Kumagai and Oba's correction for a charge's images. A level (q/q′) is the Fermi level at which those charges tie. Levels are counted from the same method's conduction edge in the perfect cell, with its atoms at rest, so a negative one is in the gap and a positive one in the band. That edge is at Γ, from a 2×2×2 mesh. Electrons that spread over more than a quarter of the atoms are the band's, and give no value. Atoms' shares and charges, lengths and harmonic wavenumbers are r²SCAN's. A free energy adds the ideal gas and three modes for each atom that comes or goes, and no other change in the film's vibrations or edges. To see whether the glass itself had relaxed, each full shell's form was undone, with any missing O put back in the best of up to 25 holes. A form one hop away wasn't, and may include such a gain. It's the end of one of the lowest few hops, and others may end lower. In, Ga and Zn count as bonded to O within 2.65, 2.35 and 2.5 Å, and to H within 2.45, 2.2 and 2.25. A bond to O is broken or made if it passes that by 0.15 Å on both sides. Coordinates are in Å from the O, the vacant site, the H or the middle of two H.", "film's_making": "The film is modelled by 8 cubic, periodic and stoichiometric cells of 162 atoms, with no surface and no hydrogen of their own. A learned potential cooled each from a melt, at 30 K/ps from 1,900 to 700 K, at no pressure. Most compositions were cooled more slowly, but those like this one then tend to crystallise. r²SCAN relaxed the cells to zero pressure, though a cube keeps a shear stress of about 1 GPa, and aged them: it put a vacancy (neutral, and +2) or a proton at each O, or a hydride beside each metal atom, relaxed, undid that and relaxed again, and kept any form that was over 0.04 eV lower with no O–O or metal–metal bond. A wider search can still find lower ones. A sputtered or ALD film isn't made so, and its structure may differ.", "known_errors": "At 34 sites r²SCAN's search was repeated with twice the effort and another seed. Of their 60 forms, 49 kept their energy within 0.05 eV. Seven came out lower, by up to 0.4 eV (about 30% of r²SCAN's gap), and four higher, by up to 0.75. Forms in five compositions were relaxed again in cells eight times as large, in r²SCAN at the lower cutoff and with no new search. Some bare vacancies then gave their electrons to the band, and fell by 0.4 to 1.5 eV (30% of r²SCAN's gap or more), so the small cell can hold forms that a film wouldn't. They were all three neutral ones whose filled level lay within 0.3 eV of the conduction edge, three of 13 from there to 0.7, and seven of nine at +1 within 0.6, but none of 13 deeper forms. With electrons kept at the defect, 39 levels moved by 0.05 eV (root mean square; 4% of that gap), and 81 formation energies by 0.06, but 20 others, in which more than five atoms move over 0.5 Å, by 0.18 (15%). At the same structures, 16 r²SCAN levels differed in VASP by 0.04 eV, and 40 formation energies by 0.07 (root mean squares; 3 and 5% of the gap). From each method's conduction edge, 29 levels lay on average 0.57 eV higher in r²SCAN than in the RPA with G₀W₀'s edge, and 0.40 higher in HSE06 (19 and 14% of G₀W₀'s gap). DD-PBE0's and HISS's differed from the RPA's by 2 and 5% of it (root mean squares), though their gaps are 17% wider. Where the ionised vacancy barely stays at its site, how far it settles depends on the search. ", "lab_check": "We found no measured thermodynamic level or formation energy of this defect in an amorphous film, so those and their trends with composition are unchecked. In crystalline ZnO, each method makes the vacancy deep, with no stable +1 charge, as is observed. Its filled level's depth there was 32% (1.0 eV) less than its absorption peak's energy in HSE06, which misses our bar of 0.8 eV, and 9 to 11% less in DD-PBE0 and HISS. With no bar set, 53 neutral vacancies' filled levels in amorphous InGaZnO₄ were compared with the mean optical depths of states in two sorts of transistor, which were put down to vacancies only by comparison with DFT. On average HSE06's were 17 and 31% too shallow, DD-PBE0's 36 and 13% too deep, and HISS's within 15%. HSE06's gap of amorphous InGaZnO₄ is 21% under measured ones, and DD-PBE0's and HISS's are 8 to 9% over.", "cell": {"atoms": "In18 Ga18 Zn36 O90", "side_Å": 12.81, "film's_density_g/cm³": 5.67}, "site": "cell 1, site 73 (In2Zn2), an O that was chosen at random, apart from its cell's others", "that_O_in_the_perfect_film": {"its_metals_(and_how_many_O_each_has)": "In at 2.04 Å (5 O), Zn at 2.07 Å (4 O), Zn at 2.10 Å (4 O), In at 2.17 Å (5 O)", "Bader_charge_e": -1.29, "electron's_potential_energy_over_the_mean_at_O_eV": -0.17, "atoms_within_3.5_Å_xyz": "O 0.00 0.00 0.00; In -1.14 -0.80 -1.50; Zn -0.41 -1.07 1.73; Zn 2.02 -0.26 0.54; In -0.22 2.03 0.72; O -0.76 0.74 2.49; O 1.31 -1.92 1.46; O -0.06 2.67 -1.36; O 2.42 1.57 1.16; O 0.09 -2.64 -1.91; O -0.26 -0.09 -3.26; O -2.26 -1.55 1.96; O 3.24 -0.29 -0.91; O -2.59 0.79 -2.11; Zn 0.29 1.81 -2.98"}, "cell's_gap_eV": {"r²SCAN": 1.35, "HSE06": 2.51, "DD-PBE0": 3.5, "HISS": 3.42, "HSE06, relaxed": 2.56}, "calculated_static_permittivity_in_the_correction": 11.5, "charges": [{"charge": "+2", "starting_structures": "28, of which 3 went to another place or bonding", "film's_change": {"furthest_move": "O by 1.42 Å", "move_over_0.5_Å": "1 O and 3 Zn", "bonds_broken": "2 Zn–O", "bonds_made": "1 In–O and 4 Zn–O"}, "atoms_within_3.5_Å_xyz": "Zn -0.17 -0.96 1.88; In -1.36 -0.94 -1.34; O -1.79 -1.01 0.77; O -0.59 0.84 2.33; In 0.03 2.40 0.85; O 1.36 -1.88 1.37; Zn 2.53 -0.29 1.00; O 2.13 1.67 1.13; O -0.02 2.65 -1.28; O -0.32 -0.12 -2.98; O 0.04 -2.65 -1.80; Zn -2.53 0.37 2.16; O 3.30 -0.32 -0.77; Zn 0.28 1.76 -2.92; O -2.66 0.69 -2.06", "formation_energy_eV": {"r²SCAN": 3.65, "HSE06": 4.01, "DD-PBE0": 4.94, "HISS": 5.29, "HSE06, relaxed": 4.07}, "of_which_the_images'_correction_in_r²SCAN_eV": 0.47}, {"charge": "+1", "starting_structures": "5, of which 1 gave electrons to the conduction band", "trapped_electrons": {"of_the_highest_filled_level": "In with 4 O has 33% (and gains 0.53 e), Zn with 3 O has 9% (and gains 0.11 e)", "closest_of_those_metals": "In–Zn at 3.12 Å, against 3.32 in the perfect film"}, "film's_change": {"furthest_move": "Zn by 0.76 Å", "move_over_0.5_Å": "3 Zn and 3 O", "bonds_broken": "1 In–O and 2 Zn–O", "bonds_made": "1 Ga–O and 4 Zn–O"}, "trapped_electrons'_Kohn–Sham_level_eV": {"r²SCAN": -1.23, "HSE06": -1.93, "DD-PBE0": -2.85, "HISS": -2.59, "HSE06, relaxed": -1.89}, "formation_energy_eV": {"r²SCAN": 3.55, "HSE06": 3.7, "DD-PBE0": 4.21, "HISS": 4.63, "HSE06, relaxed": 3.73}, "of_which_the_images'_correction_in_r²SCAN_eV": 0.13}, {"charge": "0", "starting_structures": "35, of which 4 gave electrons to the conduction band", "trapped_electrons": {"of_the_highest_filled_level": "In with 4 O has 25% (and gains 0.80 e), Zn with 3 O has 15% (and gains 0.31 e)", "closest_of_those_metals": "In–Zn at 2.62 Å, against 3.32 in the perfect film"}, "film's_change": {"furthest_move": "Zn by 0.76 Å", "move_over_0.5_Å": "3 Zn and 3 O", "bonds_broken": "1 In–O and 2 Zn–O", "bonds_made": "1 Ga–O and 4 Zn–O"}, "atoms_within_3.5_Å_xyz": "Zn -0.49 -0.90 1.30; In -1.08 -0.71 -1.25; In -0.07 2.35 0.77; O -0.69 0.85 2.26; Zn 2.37 -0.20 1.00; O 1.25 -1.81 1.43; O 2.02 1.74 1.07; O -0.05 2.63 -1.37; O -0.27 -0.15 -3.15; O 0.14 -2.73 -1.90; O -2.25 -1.52 1.94; O 3.35 -0.31 -0.67; O -2.59 0.85 -2.11; Zn 0.33 1.73 -2.99", "trapped_electrons'_Kohn–Sham_level_eV": {"r²SCAN": -0.91, "HSE06": -1.6, "DD-PBE0": -2.49, "HISS": -2.15, "HSE06, relaxed": -1.64}, "formation_energy_eV": {"r²SCAN": 2.88, "HSE06": 2.69, "DD-PBE0": 2.77, "HISS": 3.24, "HSE06, relaxed": 2.68}, "a_lower_form_one_hop_away": {"hop": "the vacancy moves", "barrier_in_r²SCAN_eV": 1.04, "formation_energy_eV": {"r²SCAN": 2.38, "HSE06": 2.17, "DD-PBE0": 2.26, "HISS": 2.76, "HSE06, relaxed": 2.15}}}], "level_(+2/0)_from_the_conduction_edge_eV": {"r²SCAN": -0.38, "HSE06": -0.66, "DD-PBE0": -1.09, "HISS": -1.03, "HSE06, relaxed": -0.7}, "that_level_with_the_lower_forms_one_hop_away_eV": {"r²SCAN": -0.64, "HSE06": -0.92, "DD-PBE0": -1.34, "HISS": -1.27, "HSE06, relaxed": -0.96}, "stable_charge_at_the_conduction_edge,_before_any_hop": {"r²SCAN": "0", "HSE06": "0", "DD-PBE0": "0", "HISS": "0", "HSE06, relaxed": "0"}, "those_methods_agree_on_it": true, "levels_with_every_charge_at_the_chosen_site_eV": {"(+2/+1)": {"r²SCAN": -0.1, "HSE06": -0.31, "DD-PBE0": -0.73, "HISS": -0.66, "HSE06, relaxed": -0.34}, "(+1/0)": {"r²SCAN": -0.67, "HSE06": -1.02, "DD-PBE0": -1.45, "HISS": -1.4, "HSE06, relaxed": -1.05}}, "correlation_energy_U_there,_the_second_electron's_level_less_the_first's_eV": {"r²SCAN": -0.57, "HSE06": -0.71, "DD-PBE0": -0.72, "HISS": -0.74, "HSE06, relaxed": -0.71}, "note_on_the_runs": "A run of rough relaxations has up to four, with the time of all and the steps of the longest.", "run_times": ["rough r²SCAN relaxations of a search, in our DFT code, 33 runs (161 to 162 atoms): 79 to 750 s each on 8 vCPUs (AMD EPYC).", "relaxations with a learned potential, and not DFT, 2 runs (161 atoms): 4 s each on one shared H100.", "r²SCAN relaxation and single point, in our DFT code, 5 runs (161 to 162 atoms): 169 to 352 s each on 8 vCPUs (AMD EPYC).", "single points in HSE06, DD-PBE0, HISS, with the search for lower states, in our DFT code, 4 runs (161 to 162 atoms): 38 to 81 s each on one H200.", "HSE06 relaxation and single point, in our DFT code, 4 runs (161 to 162 atoms): 21 to 38 s each on one H200.", "rough r²SCAN relaxations of a search, in our DFT code, 2 runs (161 atoms): 339 to 377 s each on 4 vCPUs (AMD EPYC).", "the molecule O₂ in each method, in our DFT code (2 atoms): 54 s on one H200.", "r²SCAN force constants by finite differences, in our DFT code (162 atoms): 216 s on 8 vCPUs (AMD EPYC).", "rough r²SCAN relaxations of a search, in our DFT code (162 atoms): 8 s on one H200.", "r²SCAN relaxation and single point, in our DFT code (162 atoms): 14 s on one H200.", "single points in r²SCAN, HSE06, DD-PBE0, HISS, with the search for lower states, in our DFT code (162 atoms): 114 s on one H200.", "single points in HSE06, with the search for lower states, in our DFT code (162 atoms): 39 s on one H200."]}